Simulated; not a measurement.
{"formula": "Pt3Ga", "space_group": "Pm-3m", "property": "core-level shift in X-ray photoemission", "of": {"line": "Ga 2p", "reference": "gallium, in space group 64"}, "method": {"name": "r²SCAN without spin–orbit coupling, with a core electron lifted to the Fermi level on one atom in a supercell of 32 atoms, and the valence electrons relaxed (ΔSCF). Our own script subtracts the reference crystal's result", "program": "VASP 6.6.1", "known_error": "In our tests on 43 lines of metals it missed the measured shifts by 0.3 eV on average, and Pd's and Pt's in intermetallics were about 0.6 too high."}, "notes": ["A positive shift is a higher binding energy than the reference's. The initial-state part is from the level's depth in the ground state, and the screening part is positive where the hole is screened less well than in the reference. Satellites, vibrations and surfaces are left out.", "The level's depth is from the crystal's own cell, and the screening part from two runs of the supercell with the same settings, with the hole and without. There the hole's atom is a species of its own, and the others may have softer PAW files.", "The reference was calculated at its measured structure.", "The remaining notes are on the crystal's structure and ground state.", "A real form can lie above another if it is made at high pressure or temperature. DFT can also misrank two forms, as r²SCAN puts rutile above anatase, and hcp Co above bcc."], "structure": {"cell": {"a": 3.908}, "sites": [["Pt", "3c", 0, 0.5, 0.5], ["Ga", "1a", 0, 0, 0]], "relaxed_in": "r²SCAN", "starting_structure": "a calculated one from the Materials Project"}, "values": {"binding_energy_from_the_fermi_level_eV": 1116.48, "binding_energy_shift_eV": 0.08, "initial_state_part_eV": -0.31, "screening_part_eV": 0.39, "counted_from": "the Fermi level", "reference_counted_from": "the Fermi level"}, "ground_state": {"method": "r²SCAN", "program": "our DFT code", "energy_above_hull_meV_per_atom": 21, "magnetic_order": "none"}, "notes_on_the_results": {"notes": ["The remaining notes are on the crystal's structure and ground state.", "The crystal lies 21 meV per atom above another structure of this formula, a measured one (COD 1523390) in space group P4/mbm."]}, "run_times": {"this_property": ["VASP, r²SCAN ground state with its core levels, 2 runs (4 atoms): 40 s (3,456 k-points) and 2.0 min (2,700 k-points) on 16 vCPUs (AMD EPYC).", "VASP, r²SCAN ΔSCF core-level binding energy from a ground state and a core-hole run, 2 runs (32 atoms): 1.8 min (54 k-points) and 2.7 min (36 k-points) on 16 vCPUs.", "Together these used 1.9 vCPU-hours.", "Its runs, timed or not, include those on its reference."]}}